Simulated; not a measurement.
{"about": "The threshold displacement energy is the least kinetic energy that one atom of a crystal has to be given for a defect to be left behind. It decides which ions and electrons damage the crystal in plasma etching, ion implantation and electron microscopy, and it depends strongly on the direction of the kick.", "case": "C, bonded to 4 Si, in SiC (zinc blende structure), kicked in one direction (about 3° off [1 1 0], 33° from pointing at a bonded neighbour)", "series": ["Displacing C, bonded to 4 Si, in SiC (zinc blende structure), as the kick's direction (indexed in cubic axes) changes", "Displacing an atom X, bonded to 4 A, in crystals AX of the zinc blende structure, with the kick's direction fixed (about 3° off [1 1 0], 33° from pointing at a bonded neighbour), as the crystal changes"], "method": "Born–Oppenheimer molecular dynamics in r²SCAN, in VASP (plane waves to 400 eV, the PAW files Si_GW, C_GW_new, the Γ point alone, no spin, and Gaussian smearing of 0.1 eV), in a cell of 184 atoms at the lattice constants of r²SCAN. One atom of the relaxed crystal is given the kick, and our own velocity Verlet integrator moves the atoms on VASP's forces. Friction on the half of the atoms that lie farthest from the kick stands in for the rest of the crystal. A trajectory ends once every atom is back on a site of its own element, though not necessarily its first one, or once the damage has stopped changing. What is left is then relaxed, and counts as damage if an atom is still out of place and the cell lies over 0.5 eV above the perfect one. The kick is raised in strides of 20%, or more while no atom gets far, and the first stride that leaves damage is halved. Where an atom first went over 1.8 bonds and came back, at under two thirds of the threshold, the kicks 9.5% on either side are tried too.", "limits": "The nuclei are classical and start at rest, with no thermal or zero-point motion, which would blur the threshold. The electrons stay in their lowest state without spin, so excited states and doping play no part. The cell as a whole is neutral, though a vacancy and an interstitial in it can take opposite charges. Damage counts as lasting if it's still there at the end, however small the barrier to its healing, so much of it may not survive at room temperature. A stronger kick doesn't always leave more damage, and a narrow window of damage can be missed between the kicks that were tried, or below them.", "tests_of_the_method": "The cell's size, the friction and the rules for ending a trajectory were tested without DFT, on 180 thresholds in eight classical models of Si, diamond, SiC, GaN, CdTe, quartz and MgO, against longer runs in cells of about 4,000 atoms with no friction, and with the damage relaxed in both. Of the thresholds for any damage, 60% were the same and 86% within 20%, but 8% differed by over a factor of 1.5, and those for a vacancy and an interstitial did about as well. In the same models a search in steps of 9.5% found a lower window of damage in a tenth of the cases, a median 30% lower. The PAW files' errors at short range are from two free atoms' energy in r²SCAN, in VASP at 400 eV, less that with all electrons, in PySCF. Of 24 relaxed vacancy–interstitial pairs that were drawn at random (in Al2O3, AlN, GaAs, Ge, MgO, Si3N4, SiC, SiGe, SiO2), and run for 0.5 ps at about 250 K, 24 lasted. ", "lab_check": "In tetrahedral semiconductors this method passed its check against measurements. It sets r²SCAN's least threshold for a vacancy and an interstitial, over 10 to 16 directions, against one study's least threshold for each atom, as measured by irradiation with electrons: Si in Si, 10.4 against 12.9 eV (−19%, Loferski and Rappaport, Phys. Rev. 111, 432 (1958)); Ge in Ge, 9.52 against 14.5 eV (−34%, Loferski and Rappaport, Phys. Rev. 111, 432 (1958)); C in diamond, 31.1 against 35 eV (−11%, Phys. Rev. B 14, 3690 (1976)); C in SiC (3C), 18 against 21 eV (−14%, Limoge, C. R. Physique 9, 370 (2008)); As in GaAs, 10.4 against 10 eV (+4%, Barry et al., IEEE Trans. Nucl. Sci. 37, 1726 (1990)); P in InP, 10.4 against 8 eV (+30%, Massarani and Bourgoin, Phys. Rev. B 34, 2470 (1986)); Ga in GaN, 23.7 against 19 eV (+25%, IEEE Trans. Nucl. Sci. (2002)). The median error is 19%, against a pass mark of 25%. Of the 13 pairs whose measured values differ by a factor of 1.5 or more, 11 are in the right order, against a mark of 80%, and the error in their log ratios is 32% of those ratios' size, against a mark of 50%. Our rule for an empty site was changed after InP's first results had been seen. That is 7 of the 14 atoms that were planned, and the rest were left out for their cost and their little use in chips. Indium in InP wasn't among them, as its two measurements disagree (3 to 4 eV, and 6.7), but our 10.4 eV is at least 55% over both, and with 6.7 the pairs' order would just miss its mark. Our damage may be among any element and has to last only a picosecond or less, whereas a measurement is put down to one element, and sees only defects that last far longer.", "crystal_in_r²SCAN": {"name": "SiC (zinc blende structure)", "axes_in_which_directions_are_indexed_Å": {"a": [4.356, 0.0, 0.0], "b": [0.0, 4.356, 0.0], "c": [0.0, 0.0, 4.356]}, "volume_per_atom_Å³": 10.33, "masses_Da": {"Si": 28.08, "C": 12.01}, "shortest_distance_between_the_supercell's_images_Å": 13.4, "the_struck_atom's_bonds_Å": {"Si": [1.89, 1.89, 1.89, 1.89]}, "the_struck_atom's_Bader_charge": -2.74, "mean_Bader_charges": {"Si": 2.74, "C": -2.74}}, "direction": {"name": "about 3° off [1 1 0], 33° from pointing at a bonded neighbour", "unit_vector": [0.73, 0.683, -0.04], "atoms_near_its_line": [{"element": "Si", "ahead_Å": 1.58, "aside_Å": 1.03}, {"element": "C", "ahead_Å": 3.08, "aside_Å": 0.16}, {"element": "Si", "ahead_Å": 3.08, "aside_Å": 1.88}, {"element": "Si", "ahead_Å": 4.66, "aside_Å": 0.91}]}, "threshold_displacement_energy_in_r²SCAN": {"for_any_lasting_damage": {"eV": 23.7, "between_eV": [22.6, 24.8]}, "for_a_vacancy_and_an_interstitial": {"eV": 26.0, "between_eV": [24.8, 27.1]}, "about": "Each is the middle of the two kicks that it lies between. The second needs an empty site: one that is left over when as many sites as possible are each given an atom of their own, within 0.8 of their shortest bond, or 0.65 for an atom of another element that has a nearer site. The second is usually sought up to three times the first, or 153 eV. The first also counts switched bonds and swapped atoms, if they cost over 0.5 eV. Either counts damage among any of the crystal's elements, and not only the struck one."}, "kicks_tried_in_r²SCAN": [{"kick_eV": 11.9, "outcome": "no damage: the crystal healed", "farthest_move_of_the_struck_atom_Å": 1.25, "most_kinetic_energy_of_another_atom_eV": 2.3, "fs": 113, "steps": 66, "drift_in_energy_as_percent_of_the_kick": 0.7}, {"kick_eV": 14.3, "outcome": "no damage: the crystal healed", "farthest_move_of_the_struck_atom_Å": 1.45, "most_kinetic_energy_of_another_atom_eV": 2.7, "fs": 91, "steps": 57, "drift_in_energy_as_percent_of_the_kick": 0.4}, {"kick_eV": 17.2, "outcome": "no damage: the crystal healed", "farthest_move_of_the_struck_atom_Å": 1.72, "most_kinetic_energy_of_another_atom_eV": 3.1, "fs": 133, "steps": 84, "drift_in_energy_as_percent_of_the_kick": 0.2}, {"kick_eV": 20.6, "outcome": "no damage: the crystal healed", "farthest_move_of_the_struck_atom_Å": 2.74, "most_kinetic_energy_of_another_atom_eV": 3.6, "fs": 323, "steps": 132, "drift_in_energy_as_percent_of_the_kick": -0.1}, {"kick_eV": 22.6, "outcome": "no damage: the crystal healed, after 2 C atoms had changed places", "farthest_move_of_the_struck_atom_Å": 3.82, "most_kinetic_energy_of_another_atom_eV": 4.5, "fs": 284, "steps": 131, "drift_in_energy_as_percent_of_the_kick": -0.1}, {"kick_eV": 24.8, "outcome": "damage with no empty site (atoms between sites or sharing one: 1 C and 1 Si)", "farthest_move_of_the_struck_atom_Å": 4.12, "most_kinetic_energy_of_another_atom_eV": 4.1, "stored_energy_eV": 7.7, "fs": 371, "steps": 163, "drift_in_energy_as_percent_of_the_kick": 0.2}, {"kick_eV": 27.1, "outcome": "damage (empty sites: 1 C; atoms between sites or sharing one: 2 C)", "farthest_move_of_the_struck_atom_Å": 6.03, "most_kinetic_energy_of_another_atom_eV": 4.4, "stored_energy_eV": 11.72, "fs": 275, "steps": 128, "drift_in_energy_as_percent_of_the_kick": 0.3}, {"kick_eV": 29.7, "outcome": "damage (empty sites: 1 C; atoms between sites or sharing one: 2 C)", "farthest_move_of_the_struck_atom_Å": 5.73, "most_kinetic_energy_of_another_atom_eV": 4.6, "stored_energy_eV": 11.62, "fs": 356, "steps": 160, "drift_in_energy_as_percent_of_the_kick": -0.2}], "course_of_the_weakest_damaging_kick_in_r²SCAN": {"kick_eV": 24.8, "columns": ["fs", "the struck atom's distance from its site, Å", "its kinetic energy, eV", "the cell's potential energy, eV"], "rows": [[2.25, 0.44, 21.97, 2.8], [3.39, 0.65, 18.33, 6.33], [5.19, 0.92, 12.72, 10.93], [7.29, 1.18, 11.9, 9.4], [11.31, 1.64, 9.74, 10.83], [16.66, 2.18, 5.42, 15.6], [23.71, 2.75, 3.39, 17.56], [35.97, 3.56, 2.49, 19.23], [54.97, 4.0, 0.94, 19.97], [81.02, 3.91, 0.96, 17.83], [121.04, 2.98, 1.18, 16.73], [181.61, 2.1, 1.0, 15.22], [269.81, 1.91, 0.07, 14.84]], "highest_potential_energy": {"eV": 20.95, "as_percent_of_the_kick": 84, "fs": 44.7, "the_struck_atom's_distance_from_its_site_Å": 3.94}, "most_kinetic_energy_of_another_atom": {"element": "Si", "eV": 4.11, "fs": 9.7}, "closest_approaches_Å": {"C–C": 1.16, "C–Si": 1.32, "Si–Si": 2.05}, "error_of_the_PAW_files_for_two_free_atoms_that_close_as_percent_of_the_kick": {"C–C": 0.1, "C–Si": 0.0}}, "what_it_leaves_in_r²SCAN": {"kick_eV": 24.8, "the_struck_atom_ends": "between sites, 2.0 Å from its start", "empty_sites": [], "atoms_out_of_place": 2, "those_atoms": [{"atom": "the struck C (number 1)", "moved_Å": 1.97, "nearest_site": "Si", "from_that_site_Å": 0.9, "neighbours_Å": [["C", 1.59], ["C", 1.59], ["Si", 1.75]]}, {"atom": "another Si (number 100)", "moved_Å": 1.16, "nearest_site": "C", "from_that_site_Å": 1.12, "neighbours_Å": [["C", 1.75], ["C", 1.93], ["Si", 2.28], ["Si", 2.28]]}], "atoms_that_took_a_like_atom's_site": 0, "stored_energy_eV": 7.7, "stored_as_percent_of_the_kick": 31}, "what_the_weakest_kick_that_empties_a_site_leaves_in_r²SCAN": {"kick_eV": 27.1, "the_struck_atom_ends": "sharing a site of C with an atom of C, 5.7 Å from its start", "empty_sites": [{"element": "C", "from_the_struck_atom's_site_Å": 0.0}], "atoms_out_of_place": 2, "those_atoms": [{"atom": "the struck C (number 1)", "moved_Å": 5.67, "nearest_site": "C", "from_that_site_Å": 0.92, "from_the_nearest_empty_site_or_its_periodic_image_Å": 5.67, "shares_that_site_with_number": 81, "neighbours_Å": [["C", 1.37], ["Si", 1.71], ["Si", 1.9]]}, {"atom": "another C (number 81)", "moved_Å": 0.51, "nearest_site": "C", "from_that_site_Å": 0.51, "from_the_nearest_empty_site_or_its_periodic_image_Å": 5.32, "shares_that_site_with_number": 1, "neighbours_Å": [["C", 1.37], ["Si", 1.86], ["Si", 1.86], ["Si", 1.89]]}], "atoms_that_took_a_like_atom's_site": 0, "stored_energy_eV": 11.72, "stored_as_percent_of_the_kick": 43}, "energies_by_method": {"about": "Single points in VASP, without spin, on the r²SCAN structures from the kick of 24.8 eV, each less the perfect cell's energy in the same method. They show how far the methods agree on the energies behind the threshold, and aren't thresholds themselves.", "potential_energy_of_its_highest_frame": {"r²SCAN": {"eV": 20.95}, "PBEsol": {"eV": 19.08, "percent_over_r²SCAN": -8.9}, "RPBE": {"eV": 19.62, "percent_over_r²SCAN": -6.3}, "HSE06": {"eV": 21.37, "percent_over_r²SCAN": 2.0}, "with_other_settings": {"r²SCAN on four k-points": {"eV": 20.84, "percent_over_r²SCAN": -0.5}}, "the_methods_agree_on_its_sign": true}, "energy_stored_in_the_relaxed_damage": {"r²SCAN": {"eV": 7.7}, "PBEsol": {"eV": 6.8, "percent_over_r²SCAN": -11.6}, "RPBE": {"eV": 7.03, "percent_over_r²SCAN": -8.6}, "HSE06": {"eV": 7.55, "percent_over_r²SCAN": -2.0}, "with_other_settings": {"r²SCAN on four k-points": {"eV": 7.67, "percent_over_r²SCAN": -0.3}}, "the_methods_agree_on_its_sign": true}, "spin": "In r²SCAN, a start from parallel moments on the atoms around the damage finds no lower state with spin."}, "projectiles_from_r²SCAN's_threshold_for_any_damage": {"about": "The least energy with which each could hand a free atom of this element 23.7 eV, in one head-on collision. These aren't a real ion's thresholds: it loses energy on its way in and pushes on several atoms at once, but in a compound can hand on more by way of another element's atom.", "ions_eV": {"H": 82.9, "He": 31.6, "B": 23.8, "F": 25.0, "Ar": 33.3, "As": 49.8, "Xe": 77.2}, "electron_keV": 116.0}, "repeats": [{"method": "r²SCAN, with the damage watched for three times the usual time", "about": "Its search began at the main one's two deciding kicks, and has the same steps of 9.5%, so a smaller change may not show. Even two runs of one kick with the same settings can end differently, as tiny differences grow, so a change needn't come from what was altered.", "threshold_for_any_lasting_damage_eV": 23.7, "percent_over_the_main_one": 0, "kicks_that_left_no_damage_eV": [22.6], "kicks_that_left_damage_eV": [24.8]}], "doubts": ["Some of these results are doubtful; see the notes after them."], "structures": {"about": "Lengths are in Å, positions are Cartesian, and atoms are counted from 0.", "primitive_cell": {"symbols": ["Si", "C"], "cell": [[0.0, 2.178, 2.178], [2.178, 0.0, 2.178], [2.178, 2.178, 0.0]], "positions": [[4.3559, 4.3559, 4.3559], [1.089, 1.089, 1.089]]}, "struck_atom_of_the_primitive_cell": 1, "supercell_in_primitive_vectors": [[5, -2, -3], [3, 3, -2], [4, -2, 2]], "struck_atom_of_the_supercell": {"number": 1, "starts_at": [1.089, 1.089, 1.089]}, "supercell_after_the_kick_of_24.8_eV": {"symbols": ["Si", "C", "Si", "C", "Si", "C", "Si", "C", "Si", "C", "Si", "C", "Si", "C", "Si", "C", "Si", "C", "Si", "C", "Si", "C", "Si", "C", "Si", "C", "Si", "C", "Si", "C", "Si", "C", "Si", "C", "Si", "C", "Si", "C", "Si", "C", "Si", "C", "Si", "C", "Si", "C", "Si", "C", "Si", "C", "Si", "C", "Si", "C", "Si", "C", "Si", "C", "Si", "C", "Si", "C", "Si", "C", "Si", "C", "Si", "C", "Si", "C", "Si", "C", "Si", "C", "Si", "C", "Si", "C", "Si", "C", "Si", "C", "Si", "C", "Si", "C", "Si", "C", "Si", "C", "Si", "C", "Si", "C", "Si", "C", "Si", "C", "Si", "C", "Si", "C", "Si", "C", "Si", "C", "Si", "C", "Si", "C", "Si", "C", "Si", "C", "Si", "C", "Si", "C", "Si", "C", "Si", "C", "Si", "C", "Si", "C", "Si", "C", "Si", "C", "Si", "C", "Si", "C", "Si", "C", "Si", "C", "Si", "C", "Si", "C", "Si", "C", "Si", "C", "Si", "C", "Si", "C", "Si", "C", "Si", "C", "Si", "C", "Si", "C", "Si", "C", "Si", "C", "Si", "C", "Si", "C", "Si", "C", "Si", "C", "Si", "C", "Si", "C", "Si", "C", "Si", "C", "Si", "C", "Si", "C", "Si", "C"], "cell": [[-10.8899, 4.3559, 6.5339], [2.178, 2.178, 13.0678], [0.0, 13.0678, 4.3559]], "positions": [[4.37, 4.35, 4.36], [2.83, 1.74, 0.44], [4.35, 6.53, 6.54], [1.09, 3.3, 3.32], [4.39, 10.85, 6.54], [1.09, 7.62, 3.26], [2.16, 6.54, 8.71], [-1.09, 3.27, 5.45], [4.34, 8.69, 8.74], [1.09, 5.46, 5.46], [4.3, 6.46, 10.97], [1.09, 3.27, 7.63], [0.0, 8.74, 8.69], [-3.26, 5.44, 5.44], [2.2, 10.94, 8.67], [-1.08, 7.63, 5.44], [4.39, 13.07, 8.75], [1.1, 9.81, 5.43], [2.16, 8.73, 10.88], [-1.1, 5.45, 7.61], [4.35, 10.89, 10.9], [1.09, 7.64, 7.62], [4.34, 8.69, 13.07], [1.03, 5.46, 9.76], [-2.18, 8.73, 10.89], [-5.37, 5.42, 7.65], [0.0, 10.91, 10.87], [-3.25, 7.64, 7.62], [2.18, 13.07, 10.89], [-1.07, 9.84, 7.6], [4.36, 15.25, 10.9], [1.14, 12.09, 7.51], [-0.03, 8.75, 13.07], [-3.25, 5.45, 9.81], [2.18, 10.88, 13.06], [-1.1, 7.65, 9.79], [4.36, 13.08, 13.09], [1.09, 9.84, 9.77], [2.18, 8.7, 15.25], [-1.12, 5.47, 11.97], [4.36, 10.88, 15.24], [1.03, 7.68, 11.96], [4.36, 8.69, 17.41], [0.97, 5.53, 14.15], [-4.35, 10.89, 10.88], [-7.54, 7.46, 7.62], [-2.16, 13.06, 10.87], [-5.45, 9.78, 7.62], [0.0, 15.24, 10.89], [-3.26, 11.99, 7.61], [2.18, 17.43, 10.9], [-1.08, 14.19, 7.59], [-4.36, 8.72, 13.08], [-7.54, 5.47, 9.86], [-2.19, 10.9, 13.07], [-5.39, 7.64, 9.83], [0.0, 13.06, 13.06], [-3.25, 9.82, 9.79], [2.17, 15.24, 13.08], [-1.06, 12.0, 9.76], [4.34, 17.42, 13.1], [1.1, 14.16, 9.8], [-2.21, 8.73, 15.26], [-5.42, 5.45, 12.0], [-0.01, 10.89, 15.25], [-3.26, 7.64, 11.99], [2.18, 13.04, 15.22], [-1.1, 9.83, 11.97], [4.36, 15.29, 15.32], [1.09, 11.98, 11.97], [0.0, 8.72, 17.43], [-3.27, 5.46, 14.17], [2.18, 10.89, 17.42], [-1.13, 7.67, 14.17], [4.37, 13.06, 17.42], [1.09, 9.8, 14.16], [2.18, 8.72, 19.6], [-1.1, 5.45, 16.34], [4.36, 10.89, 19.59], [1.08, 7.63, 16.34], [-4.35, 13.05, 13.07], [-7.62, 9.76, 9.77], [-2.19, 15.23, 13.06], [-5.44, 11.97, 9.79], [-0.03, 17.42, 13.04], [-3.25, 14.14, 9.79], [-4.39, 10.88, 15.28], [-7.61, 7.63, 11.99], [-2.2, 13.05, 15.25], [-5.44, 9.81, 11.98], [-0.07, 15.23, 15.21], [-3.26, 11.98, 11.97], [2.07, 17.43, 15.2], [-1.09, 14.15, 11.97], [-2.18, 10.89, 17.43], [-5.45, 7.63, 14.17], [0.0, 13.07, 17.41], [-3.29, 9.81, 14.17], [2.11, 15.22, 17.26], [-1.1, 11.97, 14.16], [3.27, 17.13, 17.72], [1.08, 14.15, 14.15], [0.01, 10.91, 19.6], [-3.28, 7.63, 16.37], [2.21, 13.12, 19.56], [-1.09, 9.81, 16.34], [4.61, 15.34, 19.51], [1.09, 11.98, 16.33], [-4.32, 17.4, 13.08], [-7.62, 14.15, 9.79], [-2.18, 19.61, 13.06], [-5.4, 16.3, 9.8], [-4.36, 15.23, 15.26], [-7.62, 11.97, 11.97], [-2.19, 17.42, 15.24], [-5.43, 14.13, 11.98], [-0.03, 19.62, 15.23], [-3.26, 16.31, 11.97], [-4.38, 13.04, 17.44], [-7.63, 9.8, 14.17], [-2.2, 15.23, 17.43], [-5.46, 11.97, 14.17], [-0.06, 17.44, 17.41], [-3.27, 14.14, 14.16], [2.07, 19.65, 17.41], [-1.13, 16.33, 14.13], [-4.35, 10.84, 19.61], [-7.64, 7.63, 16.37], [-2.18, 13.06, 19.6], [-5.47, 9.77, 16.39], [0.0, 15.27, 19.58], [-3.28, 11.96, 16.35], [2.11, 17.59, 19.63], [-1.12, 14.14, 16.33], [4.36, 19.53, 19.56], [0.96, 16.33, 16.26], [-2.16, 10.9, 21.78], [-5.36, 7.63, 18.68], [0.02, 13.09, 21.76], [-3.24, 9.8, 18.52], [2.21, 15.29, 21.73], [-1.08, 11.99, 18.51], [4.38, 17.43, 21.79], [1.1, 14.19, 18.48], [-4.33, 19.61, 15.27], [-7.55, 16.28, 11.96], [-4.35, 17.43, 17.44], [-7.62, 14.14, 14.16], [-2.19, 19.62, 17.43], [-5.43, 16.32, 14.17], [-4.36, 15.24, 19.61], [-7.64, 11.95, 16.37], [-2.19, 17.43, 19.61], [-5.45, 14.14, 16.35], [-0.06, 19.65, 19.62], [-3.27, 16.33, 16.34], [-4.36, 13.05, 21.77], [-7.84, 9.77, 18.54], [-2.18, 15.24, 21.77], [-5.47, 11.93, 18.54], [0.0, 17.44, 21.77], [-3.28, 14.14, 18.52], [2.18, 19.62, 21.81], [-1.11, 16.34, 18.51], [-4.36, 19.61, 19.62], [-7.61, 16.34, 16.34], [-4.35, 17.42, 21.79], [-7.63, 14.15, 18.51], [-2.18, 19.6, 21.79], [-5.45, 16.34, 18.53], [-4.35, 15.23, 23.95], [-7.64, 11.95, 20.68], [-2.16, 17.4, 23.95], [-5.45, 14.14, 20.69], [-0.01, 19.6, 23.95], [-3.27, 16.33, 20.69], [-4.36, 21.78, 21.84], [-7.62, 18.52, 18.52], [-4.26, 19.56, 23.98], [-7.62, 16.32, 20.68], [-2.15, 21.78, 23.97], [-5.44, 18.55, 20.73], [-4.25, 21.76, 26.18], [-7.62, 18.46, 22.84]]}}, "notes_on_the_results": {"doubts": ["At 24.8 eV a site of C is filled only by an atom of Si that is 0.60 bonds from it, and could also be called empty, so the threshold for a vacancy may rest on our rule for an empty site."]}, "run_times": ["r²SCAN relaxation of the crystal's own cell in VASP (2 atoms): 40 s on 16 vCPUs (AMD EPYC).", "r²SCAN relaxation in VASP (184 atoms): 498 s on 32 vCPUs (AMD EPYC).", "a leg of a r²SCAN trajectory in VASP, 24 runs (184 atoms): 593 to 3,702 s each on 32 vCPUs (AMD EPYC, Intel Xeon).", "r²SCAN relaxation after a trajectory, in VASP, 4 runs (184 atoms): 502 to 556 s each on 32 vCPUs (AMD EPYC).", "single points in VASP (r²SCAN, PBEsol, RPBE), 3 runs (184 atoms): 182 to 284 s each on 32 vCPUs (AMD EPYC, Intel Xeon).", "single point in VASP (r²SCAN), 4 runs (184 atoms): 244 to 613 s each on 32 vCPUs (AMD EPYC, Intel Xeon).", "single points in VASP (r²SCAN, HSE06), 3 runs (184 atoms): 922 to 2,198 s each on 32 vCPUs (AMD EPYC).", "r²SCAN single point in VASP, with Bader's charges by critic2 (184 atoms): 180 s on 32 vCPUs (AMD EPYC)."]}